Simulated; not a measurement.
{"material": "amorphous In₃₈Sn₃₁Zn₃₁ oxide", "family": "amorphous oxide semiconductors", "design": {"base": "Zn", "second": "In", "second_percent": 38, "third": "Sn", "third_percent": 31, "fourth": null, "fourth_percent": 0}, "nominal_atomic_percent": {"In": 15.2, "O": 60.0, "Sn": 12.4, "Zn": 12.4}, "method": "One cell of this glass, which learned potentials quenched from the melt and DFT then relaxed. One cell's values scatter about the glass's. Springs kept the hot anions from pairing. So fast a quench leaves more disorder than a real glass has, and the composition may really crystallise or unmix. VASP then calculated the cells in r²SCAN+rVV10 at one k-point, without spin. A cell counts as relaxed if no force is over 0.15 eV/Å. A learned potential proposes how the ions follow a strain or a field, and directions in which it slides are pinned. That can leave one cell's modulus a fifth too high. The moduli are Voigt's averages, an upper bound. Neighbours are counted within 1.32 times the cation's usual distance to its three nearest anions, and their means are over the cations. The mean bond length averages each kind of bond's median. The formation energy is from the elements' crystals and molecules, whose runs had their own cutoff and k-meshes, with no correction. The electrons' responses are plain r²SCAN's. The spectrum is of independent electrons on a finer mesh, with the empty bands raised by HSE06's shift. Tauc's line is fitted where α is 30,000 to 200,000 per cm, and no gap is given where it ends well below the cells' lowest transitions. The index is at 633 nm, from ε∞ in a finite field, with that spectrum's dispersion.", "check_against_measurements": {"summary": "Against measurements on dense films and bulk glasses of oxides and oxynitrides, this method's mean error, and its root-mean-square error in a change, were: density 1% low and 5% (45 cases); Young's modulus 18% low and 21% (29 cases); index 1% high and 3% (34 cases); dielectric constant κ 3% low and 37% (76 cases); Tauc gap 13% low and 23% (31 cases, and 1 with no value). Over amorphous materials of all sorts, they were 1% high and 2% for 50 bond lengths, and 1% high and 13% for 53 coordination numbers. No formation energy or thermal conductivity was compared.", "properties": {"density": {"bar": "met", "least_change_taken_as_resolved": "12%"}, "Young's modulus": {"bar": "missed, with an error in a change of 21% (23% among films), against a bar of 11% and 64% for predicting no change", "least_change_taken_as_resolved": "26%"}, "refractive index": {"bar": "missed, with an error in a change of 4.1% among films, against a bar of 3.5% and 19% for predicting no change", "least_change_taken_as_resolved": "7%"}, "dielectric constant κ": {"bar": "missed, with an error in a change of 37% (45% among films), against a bar of 15% and 90% for predicting no change", "least_change_taken_as_resolved": "57%"}, "mean bond length": {"bar": "missed, with an error in a change of 2.7% among films, against a bar of 2% and 22% for predicting no change", "least_change_taken_as_resolved": "4%"}, "mean coordination number": {"bar": "missed, with an error in a change of 13% (15% among films), against a bar of 10% and 69% for predicting no change", "least_change_taken_as_resolved": "17%"}}}, "atoms_in_the_cell": {"In": 16, "O": 63, "Sn": 13, "Zn": 13}, "density_g_per_cm3": 6.492, "youngs_modulus_gpa": 112.364, "mean_coordination": 5.357, "mean_bond_length_angstrom": 2.093, "formation_energy_ev_per_atom": -1.713, "bulk_modulus_gpa": 98.757, "shear_modulus_gpa": 42.875, "failures": [], "structure_from_the_learned_potential": {"cubic_cell_side_angstrom": 11.028, "positions_angstrom": {"In": [[10.948, 9.832, 10.825], [4.739, 10.247, 1.076], [8.914, 1.133, 1.607], [0.753, 5.16, 4.521], [3.025, 10.524, 5.21], [3.344, 2.448, 3.887], [8.415, 3.767, 5.872], [2.99, 2.115, 7.571], [6.894, 9.452, 3.762], [3.008, 9.616, 8.579], [8.553, 6.04, 2.794], [1.111, 6.959, 9.468], [0.224, 1.789, 4.666], [6.335, 9.078, 9.1], [10.516, 3.822, 10.158], [0.312, 7.389, 2.323]], "O": [[2.283, 8.658, 4.591], [2.278, 6.171, 3.008], [10.527, 5.31, 2.81], [3.422, 8.821, 1.981], [10.447, 3.706, 5.526], [10.077, 2.05, 2.987], [7.105, 5.607, 1.374], [7.401, 2.699, 1.892], [8.86, 2.379, 10.704], [5.75, 3.612, 10.734], [7.595, 4.707, 4.126], [8.278, 7.806, 3.994], [9.383, 3.308, 7.946], [2.634, 0.617, 9.027], [10.266, 8.148, 9.798], [3.385, 3.878, 6.54], [4.547, 9.139, 10.286], [9.793, 0.698, 6.217], [6.471, 4.405, 6.57], [1.479, 3.368, 3.748], [3.726, 3.649, 2.069], [1.217, 1.727, 6.521], [7.726, 5.287, 9.529], [5.233, 3.437, 4.379], [7.235, 7.854, 10.611], [7.279, 11.022, 8.521], [3.124, 0.721, 0.976], [9.395, 4.919, 0.452], [3.959, 6.345, 5.415], [8.895, 10.538, 0.323], [6.29, 8.983, 1.826], [4.823, 9.268, 4.472], [0.438, 0.745, 0.54], [7.223, 1.939, 5.556], [4.999, 2.268, 8.124], [0.048, 7.213, 4.458], [1.139, 5.833, 6.478], [6.475, 6.958, 5.923], [9.327, 7.493, 1.337], [4.848, 9.6, 7.611], [1.572, 9.919, 6.772], [2.472, 5.339, 9.126], [7.639, 7.817, 7.998], [8.786, 5.85, 6.651], [1.091, 3.62, 0.68], [10.25, 8.43, 6.751], [0.448, 9.362, 1.795], [0.843, 2.676, 9.117], [10.369, 0.182, 8.884], [5.329, 6.601, 3.156], [1.892, 0.638, 3.805], [7.417, 9.59, 5.826], [2.377, 7.64, 7.671], [1.345, 6.563, 0.565], [4.961, 6.009, 8.385], [4.953, 1.318, 2.725], [5.779, 0.778, 0.06], [3.925, 1.292, 5.644], [7.64, 0.309, 3.192], [1.795, 8.912, 10.122], [3.377, 3.0, 10.458], [10.513, 5.666, 9.149], [4.071, 6.165, 0.419]], "Sn": [[1.077, 7.953, 6.045], [10.673, 1.844, 7.701], [4.671, 2.305, 0.853], [8.98, 6.723, 10.39], [6.883, 5.925, 7.824], [3.688, 7.623, 3.63], [3.183, 5.711, 7.267], [2.538, 5.057, 1.265], [6.628, 2.043, 3.605], [1.891, 1.685, 10.607], [5.756, 5.407, 4.743], [7.575, 4.005, 0.269], [8.477, 7.791, 6.019]], "Zn": [[10.477, 5.068, 7.295], [5.471, 8.584, 6.19], [8.044, 8.966, 0.999], [10.994, 3.521, 2.23], [1.614, 10.83, 2.089], [3.107, 7.94, 0.258], [7.844, 0.306, 6.532], [4.326, 4.808, 9.877], [5.79, 6.953, 1.148], [5.781, 1.078, 9.213], [10.67, 10.195, 7.257], [8.623, 0.65, 9.734], [5.386, 2.746, 6.348]]}}, "structure_relaxed_by_dft": {"cubic_cell_side_angstrom": 11.024, "positions_angstrom": {"In": [[10.938, 9.836, 10.812], [4.741, 10.242, 1.086], [8.919, 1.132, 1.6], [0.756, 5.161, 4.52], [3.03, 10.517, 5.218], [3.344, 2.449, 3.889], [8.416, 3.769, 5.877], [2.995, 2.123, 7.567], [6.898, 9.451, 3.761], [3.008, 9.613, 8.582], [8.548, 6.037, 2.791], [1.101, 6.958, 9.466], [0.229, 1.788, 4.67], [6.325, 9.071, 9.094], [10.523, 3.823, 10.166], [0.305, 7.395, 2.321]], "O": [[2.29, 8.649, 4.602], [2.279, 6.169, 3.015], [10.525, 5.308, 2.813], [3.424, 8.812, 1.984], [10.451, 3.708, 5.528], [10.089, 2.028, 2.984], [7.093, 5.593, 1.377], [7.408, 2.702, 1.891], [8.862, 2.373, 10.701], [5.75, 3.6, 10.727], [7.601, 4.702, 4.128], [8.275, 7.801, 3.99], [9.362, 3.302, 7.945], [2.632, 0.616, 9.018], [10.246, 8.154, 9.781], [3.364, 3.884, 6.527], [4.541, 9.141, 10.287], [9.794, 0.697, 6.211], [6.464, 4.397, 6.57], [1.481, 3.366, 3.749], [3.723, 3.644, 2.067], [1.223, 1.731, 6.521], [7.716, 5.283, 9.529], [5.232, 3.435, 4.364], [7.217, 7.846, 10.606], [7.27, 11.013, 8.515], [3.123, 0.718, 0.975], [9.39, 4.918, 0.456], [3.962, 6.346, 5.415], [8.895, 10.537, 0.317], [6.288, 8.976, 1.83], [4.824, 9.271, 4.464], [0.43, 0.753, 0.54], [7.233, 1.933, 5.546], [5.0, 2.28, 8.12], [0.04, 7.224, 4.457], [1.137, 5.843, 6.475], [6.475, 6.951, 5.918], [9.319, 7.493, 1.332], [4.839, 9.594, 7.604], [1.562, 9.922, 6.768], [2.458, 5.335, 9.118], [7.632, 7.812, 8.001], [8.786, 5.847, 6.655], [1.101, 3.622, 0.68], [10.241, 8.422, 6.752], [0.445, 9.364, 1.786], [0.844, 2.672, 9.113], [10.372, 0.189, 8.883], [5.33, 6.59, 3.153], [1.903, 0.638, 3.813], [7.415, 9.582, 5.824], [2.373, 7.646, 7.673], [1.341, 6.566, 0.565], [4.955, 6.007, 8.378], [4.951, 1.309, 2.726], [5.786, 0.772, 0.069], [3.937, 1.289, 5.644], [7.639, 0.307, 3.177], [1.782, 8.916, 10.116], [3.381, 2.991, 10.445], [10.506, 5.661, 9.153], [4.068, 6.163, 0.418]], "Sn": [[1.072, 7.958, 6.044], [10.67, 1.851, 7.695], [4.67, 2.303, 0.853], [8.969, 6.726, 10.386], [6.877, 5.917, 7.822], [3.692, 7.62, 3.631], [3.178, 5.716, 7.262], [2.539, 5.062, 1.269], [6.632, 2.042, 3.596], [1.892, 1.681, 10.601], [5.754, 5.399, 4.74], [7.575, 4.0, 0.265], [8.473, 7.785, 6.015]], "Zn": [[10.482, 5.076, 7.295], [5.469, 8.58, 6.183], [8.035, 8.973, 0.992], [10.991, 3.518, 2.231], [1.607, 10.836, 2.095], [3.09, 7.941, 0.262], [7.843, 0.298, 6.538], [4.324, 4.803, 9.868], [5.793, 6.958, 1.138], [5.776, 1.092, 9.22], [10.66, 10.186, 7.264], [8.613, 0.649, 9.719], [5.412, 2.711, 6.337]]}}, "run_times": ["melt and quench on the learned potential PET-MAD-S 1.6 (with VASP's single points, to correct its pressure), 6 runs (105 atoms): 2,758 to 11,931 s each on 16 vCPUs (AMD EPYC, Intel Xeon).", "r²SCAN+rVV10 relaxation in VASP, 6 runs (105 atoms): 1,134 to 3,990 s each on 16 vCPUs (AMD EPYC, Intel Xeon).", "r²SCAN response to a field in VASP, 4 runs (105 atoms): 1,686 to 4,593 s each on 16 vCPUs (AMD EPYC, Intel Xeon).", "r²SCAN+rVV10 force constants in VASP, 4 runs (105 atoms): 1,609 to 2,655 s each on 16 vCPUs (AMD EPYC).", "r²SCAN+rVV10 elastic constants in VASP, 6 runs (105 atoms): 1,996 to 4,690 s each on 16 vCPUs (AMD EPYC, Intel Xeon).", "HSE06 levels in VASP, 4 runs (105 atoms): 445 to 745 s each on 16 vCPUs (AMD EPYC, Intel Xeon).", "r²SCAN optical spectrum in VASP, 4 runs (105 atoms): 2,066 to 3,186 s each on 16 vCPUs (AMD EPYC)."]}